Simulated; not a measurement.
{"formula": "Ni", "space_group": "Fm-3m", "property": "the elastic constants, and the bulk, shear and Young's moduli", "method": {"name": "small strains, starting from the crystal as relaxed in vdW-DF-cx", "program": "VASP 6.6.1", "run_in": "vdW-DF-cx", "as_run": ["VASP strained the relaxed crystal, in vdW-DF-cx."], "in_general": "The cell is strained slightly along each independent direction, its atoms are relaxed, and the elastic constants are read from the stresses, in the ground state's own method and magnetic order. The moduli are Hill's means for a dense polycrystal at 0 K. They say how a perfect crystal gives at first, and nothing of when it yields or breaks. Our DFT code, VASP or ABINIT gives the forces and stresses, and our own scripts fit the constants to them. Outside our DFT code they also relax the atoms, and they correct VASP's stress for its cutoff."}, "notes": ["VASP strained the relaxed crystal, in vdW-DF-cx."], "structure": {"cell": {"a": 3.473}, "sites": [["Ni", "4a", 0, 0, 0]], "relaxed_in": "vdW-DF-cx", "starting_structure": "a measured one from the Crystallography Open Database"}, "values": {"bulk_modulus_in_GPa": 220, "shear_modulus_in_GPa": 106, "Young's_modulus_in_GPa": 273}, "notes_on_the_results": {"notes": ["Elastic constants in GPa (atoms relaxed under strains of about 2%): C₁₁ = 307, C₁₂ = 176, C₄₄ = 145.", "A polycrystal, by Hill's mean: bulk modulus 220 GPa, shear modulus 106 GPa, Young's modulus 273 GPa, Poisson's ratio 0.29."]}, "run_times": {"this_calculation": ["The learned potential PET-OMat, finite-difference Hessian to precondition DFT's relaxation, 3 runs (1 atom): 1 s each on 4 vCPUs (Intel Xeon), summing to 3 s.", "VASP, vdW-DF-cx relaxation in a fixed cell for the elastic constants, 3 runs (1 atom, 33×33×33 k-mesh, spin-polarised, 1 step): 22 s to 3.7 min each on 16 vCPUs (AMD EPYC), summing to 5.7 min.", "Together these used 92 vCPU-minutes."]}}